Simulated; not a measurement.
{"formula": "CuInTe2", "space_group": "I-42d", "property": "the gap and the moments in a hybrid functional", "method": {"name": "a hybrid functional, starting from the crystal as relaxed in r²SCAN+rVV10", "program": "dft", "settings": {"hybrid": "r2SCANh"}, "run_in": "r²SCANh", "as_run": ["The DFT code calculated the crystal as relaxed in r²SCAN+rVV10, with no atom moved, in r²SCANh, which has 10% exact exchange at every range, with the rest of exchange and correlation from r²SCAN."], "in_general": "Bands and any moments are made self-consistent in the hybrid from the ground state's magnetic order, with atoms held and without spin–orbit coupling. The less a crystal screens, the more exact exchange it needs. In our tests against 125 nonmagnetic solids' measured gaps, HSE06 was mostly nearer where PBE0 gave under 5 eV, which averaged 0.5 too wide. PBE0 was nearer above. Beyond 6.5 eV both fell short. The DFT code gives the levels and the moments, and our own scripts find the band edges among them.", "caveats": ["Spin–orbit coupling, which is left out, may narrow this gap. In our tests on 257 tellurides, pooled over methods from PBE and r²SCAN to hybrids and G₀W₀, it took 0.2 eV off the gap in the median, and up to 0.6."]}, "notes": ["The DFT code calculated the crystal as relaxed in r²SCAN+rVV10, with no atom moved, in r²SCANh, which has 10% exact exchange at every range, with the rest of exchange and correlation from r²SCAN."], "structure": {"cell": {"a": 6.199, "c": 12.415}, "sites": [["Cu", "4a", 0, 0, 0], ["In", "4b", 0, 0, 0.5], ["Te", "8d", 0.2156, 0.25, 0.125]], "relaxed_in": "r²SCAN+rVV10", "starting_structure": "a measured one from the Crystallography Open Database"}, "values": {"band_gap_by_r²SCANh_in_eV": 1.01}, "notes_on_the_results": {"notes": ["Band gap (r²SCANh): 1.01 eV, direct, at Γ. Spin–orbit coupling, which is left out, may narrow this gap. In our tests on 257 tellurides, pooled over methods from PBE and r²SCAN to hybrids and G₀W₀, it took 0.2 eV off the gap in the median, and up to 0.6. r²SCAN+rVV10's own gap is 0.46 eV, and direct."]}, "run_times": {"this_calculation": ["r²SCANh single point (8 atoms, 75 k-points): 43 s on 16 vCPUs (Intel Xeon).", "r²SCANh single point with band energies (8 atoms, 75 k-points, bands at 1 k-point): 1.7 min on 16 vCPUs (Intel Xeon).", "Together these used 38 vCPU-minutes."]}}